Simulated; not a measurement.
{"material": "amorphous Hf₆₄Sr₂₂Sc₁₄ oxynitride with 18% N", "nominal_atomic_percent": {"Hf": 24.91, "N": 10.99, "O": 50.08, "Sc": 5.45, "Sr": 8.56}, "how_its_cells_were_made": "The learned potential PET-MAD-S 1.6 cooled 6 melts of about 98 atoms (starting temperature 4300 to 4500 K) at 96 to 99 K/ps, with its pressure corrected to DFT's, to 45% of their starting temperature, and then to 300 K in a few ps. VASP, in r²SCAN+rVV10 without spin, then relaxed each glass's atoms and volume at 0 K. Springs kept the hot anions from pairing. So fast a quench leaves more disorder than a real glass has, and the composition may really crystallise or unmix.", "cell": "Number 3 of 6. One cell's values scatter about the glass's.", "atoms_in_the_cell": {"Hf": 23, "N": 10, "O": 48, "Sc": 6, "Sr": 8}, "structure": {"method": "A learned potential's quench, last relaxed in r²SCAN+rVV10 by our DFT code.", "cubic_cell_side_angstrom": 11.031, "positions_angstrom": {"Hf": [[7.71, 9.08, 1.93], [6.03, 10.4, 4.35], [9.28, 2.82, 2.2], [9.13, 2.32, 7.4], [6.58, 0.18, 7.37], [9.85, 6.35, 1.52], [3.63, 6.79, 1.31], [1.28, 3.47, 1.33], [0.87, 1.57, 9.65], [9.86, 7.77, 4.56], [0.13, 8.89, 10.34], [6.68, 2.72, 4.82], [3.39, 1.02, 3.41], [10.89, 10.94, 2.18], [3.88, 9.89, 6.7], [1.94, 6.64, 6.4], [9.17, 0.03, 4.94], [3.02, 9.86, 0.6], [8.89, 4.8, 5.4], [3.63, 4.31, 3.55], [3.8, 7.73, 9.1], [7.24, 6.27, 10.1], [3.9, 1.03, 9.02]], "N": [[2.4, 5.17, 1.83], [10.65, 4.45, 2.13], [5.99, 9.52, 6.18], [3.52, 7.77, 7.0], [4.04, 0.09, 1.75], [4.67, 0.83, 7.16], [10.15, 0.74, 6.63], [8.17, 3.66, 3.75], [7.41, 0.93, 5.65], [2.62, 5.57, 4.78]], "O": [[4.25, 9.81, 8.84], [5.55, 0.88, 10.2], [10.72, 7.0, 10.95], [8.37, 5.41, 0.61], [10.97, 10.81, 9.42], [2.48, 0.49, 10.4], [8.47, 5.93, 8.68], [9.89, 1.36, 3.41], [2.85, 8.36, 2.08], [9.54, 9.84, 1.0], [8.68, 7.44, 2.79], [5.89, 7.48, 9.05], [2.65, 2.7, 2.46], [6.01, 4.75, 10.38], [4.48, 3.03, 9.11], [7.57, 3.61, 6.43], [6.84, 10.47, 0.77], [1.78, 3.41, 10.46], [1.86, 10.33, 6.57], [7.37, 7.98, 0.2], [7.42, 10.05, 8.83], [6.08, 8.74, 3.21], [5.63, 1.45, 3.49], [1.5, 0.37, 3.44], [7.78, 2.37, 0.89], [0.52, 8.0, 5.85], [10.56, 5.79, 4.86], [10.19, 3.83, 6.62], [2.05, 8.53, 9.95], [4.98, 2.98, 0.84], [1.85, 5.36, 7.81], [9.27, 9.26, 5.92], [5.39, 4.29, 4.65], [8.16, 6.68, 5.43], [0.2, 7.31, 2.92], [10.44, 9.71, 3.75], [10.93, 1.76, 0.96], [2.09, 1.9, 8.15], [3.59, 6.1, 10.37], [3.28, 2.63, 4.84], [10.44, 8.39, 8.54], [7.49, 1.84, 8.57], [7.87, 10.53, 3.38], [4.85, 5.95, 2.62], [10.18, 2.57, 9.13], [4.46, 8.46, 0.08], [3.92, 10.44, 4.64], [1.05, 9.91, 0.99]], "Sc": [[3.83, 4.12, 10.64], [5.72, 1.08, 1.31], [6.36, 2.78, 10.0], [0.96, 5.63, 3.45], [11.01, 9.78, 7.2], [6.13, 9.39, 10.21]], "Sr": [[3.67, 3.73, 6.95], [10.77, 5.16, 9.01], [7.98, 8.05, 7.53], [1.23, 1.64, 5.85], [8.71, 0.49, 10.37], [6.58, 4.53, 1.88], [1.85, 9.1, 4.07], [5.61, 7.0, 4.84]]}}, "density": {"method": "The volume that VASP's r²SCAN+rVV10 gave after the learned potential's quench.", "known_error": "It was 4% from the measured density (root mean square) in 45 oxide glasses and dense films.", "g_per_cm3": 7.4}, "thermal_conductivity": {"method": "Calculated by the harmonic theory of Allen and Feldman, in r²SCAN+rVV10 without spin, by our plane-wave PAW DFT code. That relaxed the cell's atoms again at its volume, to 0.003 eV/Å, and found its force constants by perturbation theory, at 500 eV and Γ. They were interpolated to 4×4×4 wavevectors, with the long-ranged forces of the Born charges. A mode's diffusivity sums its couplings to the others by the heat flux, and we gave that sum's delta function a Gaussian's standard deviation of 1.1 meV, which is four spacings of the lower half of the modes. The modes have Bose–Einstein statistics, and the structure is frozen at every temperature. Anharmonicity, the long free paths of sound waves, any electrons' heat and a film's interfaces are left out.", "known_error": "It usually reads low, and it failed its check on films. For about 55 bulk oxide glasses at room temperature, it gave a median 0.8 of the measured value, and 0.65 to 1.1 for eight in ten. About a quarter of those were measured as diffusivities, which we multiplied by our own heat capacities. For 19 oxide and nitride films the median was 0.8 too, but that range was 0.5 to 1.6, and it predicted the changes between one laboratory's films no better than assuming none. In–Zn and In–Ga–Zn oxides read 0.45 to 0.75, and no oxide of Hf or Zr could be checked. Other temperatures are nearly unchecked, and the cold values can be much lower still, as Si₃N₄'s was at 100 K.", "at_300_k_w_per_m_k": 0.723, "along_x_y_and_z_at_300_k_w_per_m_k": [0.74, 0.744, 0.686], "by_temperature_w_per_m_k": {"100 K": 0.385, "150 K": 0.515, "200 K": 0.609, "250 K": 0.676, "300 K": 0.723, "400 K": 0.782, "500 K": 0.814, "600 K": 0.833}}, "dielectric_response": {"method": "Perturbation theory in r²SCAN+rVV10 by our DFT code, on a shifted 2×2×2 mesh, with the ions' part from the harmonic modes at Γ. One soft mode can dominate that part in a cell.", "known_error": "These weren't themselves checked against measurements. In 356 oxide cells both constants were a median 2% above those of a method in VASP, whose static constant erred by about 25% against measured oxides. That one was 1.6 to 1.8 times too high for five of nine films with much La or Zr, and only 0.4 to 0.6 of the four highest measured constants, those of Nb₂O₅, SrTa₂O₆, LaLuO₃ and a bismuth borate.", "electronic_dielectric_constant": 4.36, "static_dielectric_constant": 17.9, "mean_born_charges_e": {"Hf": 4.62, "N": -3.0, "O": -2.48, "Sc": 3.66, "Sr": 2.58}}, "run_times": ["r²SCAN+rVV10 relaxation, perturbation theory with a field and Allen–Feldman sums in our DFT code (95 atoms): 672 s on 16 vCPUs (AMD EPYC)."]}